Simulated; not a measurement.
{"formula": "Zn5Ga2Al2", "space_group": "Imma", "property": "electric field gradients and quadrupole couplings", "method": {"name": "r²SCAN", "program": "dft", "known_error": "In our tests on 74 crystals, 83 quadrupole couplings of various elements lay typically 10% from the measured ones, and within 25% four times in five, though small ones can be far off."}, "notes": ["The gradients are for atoms at rest. Vzz is the tensor's principal value of largest size. A coupling is the size of eQVzz/h, for the isotope's tabulated quadrupole moment Q (Stone, IAEA, INDC(NDS)-0833, 2021). A site's number counts its element's sites in the structure's order."], "caution": "Some of these results are doubtful; see the notes after them.", "values": {"sites": {"Zn1": {"Vzz_1e21_V_per_m2": -4.31, "asymmetry": 0.32, "isotope": "67Zn", "quadrupole_coupling_size_MHz": 12.7, "highest_NQR_line_MHz": 3.74}, "Zn2": {"Vzz_1e21_V_per_m2": 1.62, "asymmetry": 0.73, "isotope": "67Zn", "quadrupole_coupling_size_MHz": 4.77, "highest_NQR_line_MHz": 1.32}, "Zn3": {"Vzz_1e21_V_per_m2": -3.85, "asymmetry": 0.84, "isotope": "67Zn", "quadrupole_coupling_size_MHz": 11.4, "highest_NQR_line_MHz": 3.08}, "Ga1": {"Vzz_1e21_V_per_m2": 9.76, "asymmetry": 0.19, "isotope": "69Ga", "quadrupole_coupling_size_MHz": 40.4, "highest_NQR_line_MHz": 20.3}, "Ga2": {"Vzz_1e21_V_per_m2": 2.09, "asymmetry": 0.87, "isotope": "69Ga", "quadrupole_coupling_size_MHz": 8.63, "highest_NQR_line_MHz": 4.83}, "Al": {"Vzz_1e21_V_per_m2": 1.1, "asymmetry": 0.39, "Vzz_axis": "at 62° to its shortest bond (to Zn)", "isotope": "27Al", "quadrupole_coupling_size_MHz": 3.91, "highest_NQR_line_MHz": 1.14}}}, "structure": {"cell": {"a": 8.422, "b": 13.564, "c": 5.106}, "sites": [["Zn", "4e", 0, 0.25, 0.886], ["Zn", "8g", 0.25, 0.0511, 0.25], ["Zn", "8h", 0, 0.1424, 0.4225], ["Ga", "4a", 0, 0, 0], ["Ga", "4c", 0.25, 0.25, 0.25], ["Al", "8g", 0.25, 0.6446, 0.25]], "relaxed_in": "r²SCAN", "starting_structure": "a calculated one from the Alexandria database"}, "ground_state": {"method": "r²SCAN", "program": "dft", "energy_above_hull_meV_per_atom": 111, "magnetic_order": "none"}, "notes_on_the_results": {"notes": ["By Löwdin's projections, Al's p orbital along the axis of Vzz holds 0.80 electrons, and the two across it 0.93 each on average. These counts move charge from anions to cations, so they compare only between sites with like neighbours, and to about 0.03 electron. In our tests an imbalance of under 0.2 electron followed the gradient poorly.", "At Zn1, Zn2, Zn3, Ga1 and Ga2, a coarser mesh of k-points may change the gradient by up to a quarter, or by 0.04 × 10²¹ V/m² where it is small.", "Where the asymmetry is near 1, Vzz's sign and axis say little."]}, "run_times": {"this_property": ["r²SCAN single point with electric field gradients, 2 runs (18 atoms): 20 s (300 k-points) and 41 s (675 k-points) on 16 vCPUs (Intel Xeon).", "r²SCAN single point (18 atoms, 300 k-points): 10 s on 16 vCPUs (AMD EPYC).", "Together these used 19 vCPU-minutes."]}}